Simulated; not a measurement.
{"formula": "GdSeAt", "space_group": "Pmmn", "property": "one free layer's structure and bands, and the energy to peel it off the crystal", "method": {"name": "r²SCAN+rVV10, with HSE06 for the gap that is marked so", "program": "dft", "known_error": "Layers with moments or a Hubbard U are all but untested against measurement, and in our tests of r²SCAN+rVV10 on others its exfoliation energies lay within the wide scatter of measurements for three crystals and 35% under the one measurement for a fourth, the gaps of 11 monolayers were on average a fifth narrower than tunnelling spectra give on a substrate (which itself narrows them), and the ionisation energies of three dichalcogenides were within 0.15 eV of the usual values on a substrate, so that with the narrow gaps their affinities came out 0.4 to 0.6 eV too large, while wide-gap BN's ionisation energy was 1.5 eV too small. Those tests were all without HSE06."}, "notes": ["The gap is called direct or indirect in the zone of the layer's magnetic cell.", "Here k is in the reciprocal vectors of the layer's cell.", "The layer's other figures leave out spin–orbit coupling.", "The free layer keeps the order of spins that it has within the crystal, and no other was tried.", "The layer was relaxed with about 14 Å of vacuum between its images, keeping its symmetry, and wasn't tested for distortions or unstable vibrations. Its cell is converged to about 0.3% by its stress, with any steps made between relaxations in fixed cells.", "The space group and the ground state are the bulk crystal's, as are the sizes of the errors in the later notes, though their warnings about the method hold for the layer too.", "The remaining notes are on the crystal's structure and ground state.", "Nearly all the compounds of At from which the hull is built are copies of like elements' compounds, so a missing competing phase is likelier than usual.", "Spin–orbit coupling, left out unless a result names it, is strong in At. In our r²SCAN tests it raised four astatides' formation energies by 0.2 eV per At atom, lowered KAtF₄'s by as much, and narrowed the astatides' gaps by up to 0.9 eV.", "The gap in r²SCAN+rVV10 is typically 20 to 30% too narrow, by our tests.", "With spin–orbit coupling a gap in r²SCAN+rVV10 is usually too narrow, so it needn't be nearer the real one than the gap without.", "r²SCAN+rVV10 can choose the wrong magnetic order, or give one to a crystal that really has none."], "caution": "Some of these results are doubtful; see the notes after them.", "values": {"exfoliation_energy_meV_per_Å2": 13.1, "exfoliation_energy_meV_per_atom": 54, "layer_band_gap_eV": 2.39, "layer_gap_is_direct": false, "layer_least_direct_gap_eV": 2.54, "layer_valence_top_at": "Γ", "layer_conduction_bottom_at": "a point near k = (0.37, 0.23)", "layer_band_gap_hse06_eV": 3.09, "layer_band_gap_with_spin_orbit_eV": 1.93, "layer_ionisation_energy_eV": 6.34, "layer_electron_affinity_eV": 3.95, "layer_magnetic_order": "antiferromagnetic", "layer_thickness_between_outermost_nuclei_Å": 6.93, "layer_strain_when_freed_percent": {"least": -0.4, "greatest": -0.2}, "layer_spacing_in_the_crystal_Å": 9.2, "shortest_contact_between_layers_Å": 4.26}, "structure": {"free_layer": {"layer_group_in_its_standard_setting": "pmmn", "cell": {"a": 7.105, "b": 7.105, "gamma": 105.34}, "columns": ["element", "x", "y", "height_Å", "moment_within_its_sphere_μB"], "atoms": [["Gd", 0.25, 0.5, -1.163, -6.99], ["Gd", 0.75, 0.0, -1.163, 6.99], ["Gd", 0.25, 0.0, 1.163, -6.99], ["Gd", 0.75, 0.5, 1.163, 6.99], ["Se", 0.0, 0.75, -0.755, 0.0], ["Se", 0.5, 0.25, -0.755, 0.0], ["Se", 0.0, 0.25, 0.755, 0.0], ["Se", 0.5, 0.75, 0.755, 0.0], ["At", 0.0, 0.25, -3.466, 0.0], ["At", 0.5, 0.75, -3.466, 0.0], ["At", 0.0, 0.75, 3.466, 0.0], ["At", 0.5, 0.25, 3.466, 0.0]], "relaxed_in": "r²SCAN+rVV10"}, "bulk_crystal": {"origin_choice": 2, "cell": {"a": 4.317, "b": 5.673, "c": 9.204}, "sites": [["Gd", "2a", 0.25, 0.25, 0.1235], ["Se", "2b", 0.25, 0.75, 0.0845], ["At", "2b", 0.25, 0.75, 0.6271]], "relaxed_in": "r²SCAN+rVV10", "starting_structure": "a guess, made by putting other elements into another crystal's structure, with its cell estimated from like compounds, by learned potentials and a fit to DFT's volumes"}}, "ground_state": {"method": "r²SCAN+rVV10", "program": "dft", "energy_above_hull_meV_per_atom": 7, "magnetic_order": "antiferromagnetic"}, "notes_on_the_results": {"notes": ["Where the edges lie is less sure than the gap, since other valleys may come close.", "In HSE06, by the DFT code, at the same positions and without spin–orbit coupling, the layer's gap is 3.09 eV. The crystal's gap in HSE06 is 2.80 eV.", "In the DFT code's r²SCAN+rVV10, the layer's gap is 1.93 eV with spin–orbit coupling and 2.39 eV without. The run with the coupling was started with the spins along the layer's normal.", "The cell given is the layer's magnetic one, with 2 times the area of its chemical cell.", "The shortest contact between the crystal's layers is At–At, which may be partly a chemical bond, unlike those in the van der Waals crystals of our tests."]}, "run_times": {"this_property": ["r²SCAN+rVV10 single point, 5 runs (12 atoms, spin-polarised): from 42 s (48 k-points) to 93 s (16 k-points, cell with vacuum) on 16 vCPUs (Intel Xeon), summing to 5.4 min.", "r²SCAN+rVV10 relaxation in a fixed cell, 5 runs (12 atoms, 16 k-points, spin-polarised, cell with vacuum): from 2.0 min to 4.9 min (both of those: 3 steps) on 16 vCPUs (Intel Xeon), summing to 17 min.", "r²SCAN+rVV10 single point with band energies, 5 runs (12 atoms, spin-polarised, cell with vacuum): from 73 s (9 k-points, bands at 14 k-points) to 2.4 min (16 k-points, bands at 63 k-points) on 16 vCPUs (Intel Xeon), summing to 8.9 min.", "HSE06 single point with band energies (12 atoms, 9 k-points, bands at 1 k-point, spin-polarised, cell with vacuum): 67 s on 32 vCPUs (Intel Xeon).", "HSE06 single point with band energies (12 atoms, 3×3×3 k-mesh, bands at 3 k-points, spin-polarised): 94 s on 16 vCPUs (Intel Xeon).", "r²SCAN+rVV10+SOC single point with band energies, 2 runs (12 atoms, 9 k-points, cell with vacuum): 11 min (bands at 14 k-points) and 26 min (with a search for the band edges over many further k-points) on 16 vCPUs (Intel Xeon).", "Together these used 19 vCPU-hours."]}}